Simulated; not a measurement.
{"formula": "Li2HgRhF8", "space_group": "Cmmm", "property": "refractive index and optical absorption", "method": {"name": "r²SCAN by independent particles, moved to HSE06's gap, without excitons, local fields, phonons or spin–orbit coupling", "program": "dft", "known_error": "We have no test on magnets, and in our tests on 54 other crystals with direct gaps over 1.2 eV, it missed the refractive index measured below the gap by 3% on average."}, "notes": ["Spin–orbit coupling, which is left out, may change the gap and this spectrum.", "The onsets share the error of HSE06's gap. In our one test on a magnet of a 4d or 5d metal HSE06's gap was about 2 eV wider than the measured one, and in 44 magnetic insulators of 3d metals it missed by 0.7 eV on average.", "The remaining notes are on the crystal's structure and ground state.", "The magnetic orders were compared without spin–orbit coupling, which is strong on Rh, and can change which is lowest.", "r²SCAN can choose the wrong magnetic order, or give one to a crystal that really has none."], "caution": "Some of these results are doubtful; see the notes after them.", "values": {"refractive_index_at_long_wavelengths": 1.7, "electronic_permittivity": 2.9, "refractive_index_at_589_nm": 1.72, "refractive_index_at_589_nm_by_polarisation": {"along a": 1.57, "along b": 1.95, "along c": 1.64}, "birefringence_at_long_wavelengths": 0.158, "birefringence_at_589_nm": 0.383, "abbe_number": null, "onset_of_direct_absorption_at_1_per_μm_eV": 2.03, "onset_above_band_gap_eV": 0.0, "onset_of_direct_absorption_at_10_per_μm_eV": 4.15, "direct_absorption_at_589_nm_per_μm": 4.9, "efficiency_of_an_ideal_solar_cell_0.5_μm_thick_by_direct_absorption_percent": 16.4}, "structure": {"cell": {"a": 6.495, "b": 6.609, "c": 6.918}, "sites": [["Li", "4k", 0, 0, 0.2376], ["Hg", "2b", 0.5, 0, 0], ["Rh", "2c", 0.5, 0, 0.5], ["F", "4i", 0, 0.1852, 0], ["F", "4j", 0, 0.2144, 0.5], ["F", "8o", 0.2939, 0, 0.2982]], "relaxed_in": "r²SCAN", "starting_structure": "a calculated one from the Alexandria database"}, "ground_state": {"method": "r²SCAN", "program": "dft", "energy_above_hull_meV_per_atom": 42, "magnetic_order": "antiferromagnetic", "kind_of_order_is_decided_in_this_method": false}, "notes_on_the_results": {"notes": ["Every transition is moved up by 1.54 eV, which makes the least direct gap 2.03 eV, as in HSE06. That is also its band gap.", "The transition across r²SCAN's least direct gap is forbidden or nearly so: its Kane energy 2|p|²/m is under 0.01 eV. No transition at that point up to 3.0 eV higher has a mean Kane energy of 1 eV.", "Up to 9 eV, the mean ε₂, smoothed by 0.1 eV, has peaks of 0.28 at 3.1 eV, 1.9 at 4.7 eV and 5.4 at 8.5 eV.", "Light of 589 nm lies above the direct gap, so the index there is the real part of a complex one, which we haven't tested and which can change fast with the wavelength. The mean index doesn't rise from 656 nm to 486, where it is 1.79 and 1.69, so it has no Abbe number.", "Sunlight (AM1.5G) offers 14.0 mA/cm² above the band gap of 2.03 eV, of which a film 500 nm thick on a mirror, with no reflection at its front, absorbs 10.3. With only the radiative loss of a perfect absorber with that gap, a film's efficiency would be 16.4%. That is as uncertain as the absorption near the edge.", "The shift exceeds the gap that it corrects, so the strength of the absorption near the edge is uncertain. Where that absorption is strong, the index is uncertain too, even at long wavelengths. In a magnet one shift for all transitions is crude, and those within an ion's own shell, which colour many such crystals, are missing. If p, d or f levels of Hg form a band edge, spin–orbit coupling mixes them, which can brighten a weak or forbidden transition, though not one that parity forbids.", "The remaining notes are on the crystal's structure and ground state.", "The magnetic order is undecided, since the lowest states are too close to rank with confidence.", "The gap depends on the order: in r²SCAN and on the same k-points, another state, with a net moment of 1.0 μB per formula unit, has a gap that is 0.15 eV narrower.", "Without a U, the gap in r²SCAN of a compound with moments on an open d shell can be several times too narrow."]}, "run_times": {"this_property": ["HSE06 single point with band energies (24 atoms, 32 k-points, bands at 4 k-points, spin-polarised): 76 s on 16 vCPUs (Intel Xeon).", "r²SCAN single point with independent-particle optics (24 atoms, 128 k-points, 176 bands, k·p interpolation between the k-points, spin-polarised): 95 s on 16 vCPUs (Intel Xeon).", "r²SCAN single point with independent-particle optics (24 atoms, 128 k-points, 1 k-point for the optics, 38 empty bands, spin-polarised): 25 s on 16 vCPUs (Intel Xeon).", "Together these used 52 vCPU-minutes."]}}